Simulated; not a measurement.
{"formula": "WMnFe", "space_group": "Imma", "property": "plasma frequency and Fermi velocity", "method": {"name": "r²SCAN", "program": "The DFT code and BoltzTraP2 26.3.1", "known_error": "In our tests on 28 metals, its plasma frequencies missed the measured ones by 13% in the median and were mostly too high, most of all in the magnets Fe and FeSn, at 1.7 and 2.6 times the measured."}, "notes": ["BoltzTraP2 interpolated the bands from 2858 irreducible k-points. The sums over the Fermi surface are at 300 K, without spin–orbit coupling, averaged over magnetic domains. The plasma frequency is Drude's, unscreened. All electrons are taken to have one mean free path λ, which isn't calculated. Correlations that make electrons heavier are left out.", "These are the figures of the magnetic order that is given, and can change much with that order.", "The remaining notes are on the crystal's structure and ground state.", "r²SCAN puts the magnetic metals Cr, Fe and Co too low in energy beside many of their compounds, so one that has been made can seem unstable, most of all where that element is among its competing phases.", "A non-collinear magnetic order, of which none was calculated, may be lower.", "r²SCAN can give a metal moments that are too large, or that the real one lacks, and can choose the wrong order."], "caution": "The crystal's structure or ground state is in some doubt; see the notes after the results.", "structure": {"cell": {"a": 4.798, "b": 4.728, "c": 6.767}, "sites": [["W", "4e", 0, 0.25, 0.6244], ["Mn", "4c", 0.25, 0.25, 0.25], ["Fe", "4a", 0, 0, 0]], "relaxed_in": "r²SCAN", "starting_structure": "a calculated one from the Alexandria database"}, "values": {"plasma_frequency_eV": 1.9, "rms_fermi_velocity_1e5_m_per_s": 1.41, "resistivity_times_mean_free_path_1e-16_ohm_m2": 21.6, "lowest_plasma_frequency_eV": 1.65, "highest_plasma_frequency_eV": 2.12, "resistivity_times_mean_free_path_along_best_axis_1e-16_ohm_m2": 18.7, "resistivity_times_mean_free_path_along_worst_axis_1e-16_ohm_m2": 26.0}, "ground_state": {"method": "r²SCAN", "program": "dft", "energy_above_hull_meV_per_atom": 142, "magnetic_order": "antiferromagnetic"}, "notes_on_the_results": {"notes": ["The plasma frequency is 2.12 eV along b, 1.91 along c and 1.65 along a, with a root mean square of 1.90. On their own k-mesh, these sums have 0.89 states per eV and atom at the Fermi level.", "The resistivity times λ is 18.7 × 10⁻¹⁶ Ω m² along b, 21.1 along c and 26.0 along a, with a harmonic mean of 21.6.", "The remaining notes are on the crystal's structure and ground state.", "In its magnetic order, a distortion strains the crystal by up to 0.4% and shifts atoms by up to 0.06 Å, which is averaged out in the structure that is given."]}, "run_times": {"this_property": ["r²SCAN single point with band energies, 13 runs (12 atoms, 576 k-points, spin-polarised): from 63 s (bands at 320 k-points) to 3.2 min (bands at 477 k-points) on 16 vCPUs, summing to 24 min.", "BoltzTraP2, band interpolation and Boltzmann transport, 4 runs (12 atoms, 14 bands): from 7 s (141 irreducible k-points) to 47 s (2,858 irreducible k-points) on 4 vCPUs (AMD EPYC), summing to 68 s.", "Together these used 6.5 vCPU-hours."]}}